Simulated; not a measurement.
{"fragment": "cyclo[C(CF3)CHC(CF3)OSiHO]", "formula": "SiC5H2O2F6", "face": "Rh(111)", "about": "Part of a network of reactions for the thermal atomic layer deposition of Rh on itself. The slab was cut from the crystal at rev-vdW-DF2's lattice (a = 3.811 Å), and is 6.6 Å thick, with its lowest 50% of atoms held. In rev-vdW-DF2's tests of this slab with Cl, CO and an adatom, a finer k-mesh than the energies' moved an energy of adsorption by up to 0.01 eV (0.6%), a wider cell (where the site was the same) by 0.04 eV (2.1%), and more held layers by 0.06 eV (3.0%), where the percentages are of those energies' mean size. The clean slab has no moment in rev-vdW-DF2, but r²SCAN+rVV10 has a magnetic state that is 3 meV an atom lower, which isn't used.", "method": "Plane-wave PAW DFT. rev-vdW-DF2 made the structures and vibrations, from starts that learned potentials proposed, and r²SCAN+rVV10, optB88-vdW and RPBE are single points on those structures. optB88-vdW is close kin to rev-vdW-DF2, so their agreement shows little, and RPBE has no dispersion, so it binds large fragments too weakly. A star marks what is adsorbed. Each fragment is alone in its cell on a clean face, where a film that grows is crowded and rough. Energies are electronic, with no zero-point energy unless they say so. The slab is Rh100, with its lowest 50 atoms held, in a cell of 1.57 nm² by 25 Å, with a dipole correction. Its k-mesh is 2×2 shifted for structures and 3×3 for energies, which are extrapolated from a Gaussian smearing of 0.2 eV. Each energy had a search for lower electronic states. rev-vdW-DF2's also tested for a magnet, and the other methods have spin only where it found one. Free molecules and solids were relaxed in rev-vdW-DF2 too, in cells and meshes of their own, and each method has one cutoff for them and the slab. Atoms count as bonded within 1.22 times the sum of their covalent radii plus 0.1 Å, and hollows of different stacking aren't told apart. Wavenumbers are with the slab held still, so by the reduced mass the stretch of a bond to one of its atoms is too low, by up to about half where that atom is much the lighter.", "search": "The learned potential PET-MAD relaxed 112 starts, which were made by docking it at random sites. It then tried 96 changes to the lowest. Another learned potential relaxed 144 more starts. DFT relaxed 4 of the proposed structures.", "known_errors": ["Against 9 binding energies of H, O and small molecules on Ru, Rh and Ir, derived from measurements, the mean absolute error was 0.33 eV (29% of the mean size) in rev-vdW-DF2, 0.49 (43%) in r²SCAN+rVV10, 0.33 (29%) in optB88-vdW and 0.29 (25%) in RPBE. In rev-vdW-DF2, all of them were too strong. RPBE's error is mostly that of NH₃ and two alkanes, which it binds too weakly or not at all. In rev-vdW-DF2, 7 differences between them of over 0.2 eV (0.61 on average) were 25% off, and 100% had the right sign. So rev-vdW-DF2 missed our pass mark (0.2 eV and 25%, with differences under 50% off and 85% right in sign). Trends between faces are barely tested. No measured case had a halogen, a precursor or a large ligand, or was on Mo or a compound.", "A random 75 early fragments were searched again, about three times as hard and from another seed. In rev-vdW-DF2 that found a state over 0.1 eV lower (3% of a mean formation energy) in 6 of them, by at most 0.8 eV. The larger ones among them had had about 50 to 65 starts on PET-MAD, where later ones have 112."], "first_starts_that_became_something_else_on_PET-MAD": {"cyclo[C(CF3)CHC(CF3)OSiO]* + H*": 9, "cyclo[C(CF3)CC(CF3)OSiHO]* + H*": 9, "[F][C]([F])([F])[C]1[CH][C]2([C]([F])([F])[F])[O][Si]2[O]1* + H*": 4, "cyclo[C(CF2)CHC(CF3)OSiHO]* + F*": 2, "others": 5}, "formation_energy_eV": {"reaction": "6 HF(g) + 5 CH4(g) + 2 H2O(g) + SiH4(g) → cyclo[C(CF3)CHC(CF3)OSiHO]* + 16 H2(g)", "rev-vdW-DF2": 5.78, "r²SCAN+rVV10": 5.88, "optB88-vdW": 5.49, "RPBE": 9.76, "range": "4.27 eV, 63% of their mean size (0.39 eV without RPBE)", "signs": "agree"}, "in_rev-vdW-DF2": {"bonded": "C to 1 Rh (×3); Si to 1 Rh", "bonds_to_the_slab_Å": {"C5–Rh(s)": [2.13], "C6–Rh(s)": [2.27], "C8–Rh(s)": [2.12], "Si14–Rh(s)": [2.27]}, "own_bonds_Å": {"F1–C2": 1.35, "C2–F3": 1.35, "C2–F4": 1.36, "C2–C5": 1.53, "C5–C6": 1.45, "C6–C8": 1.48, "C8–C9": 1.53, "C9–F10": 1.37, "C9–F11": 1.35, "C9–F12": 1.35, "C8–O13": 1.39, "O13–Si14": 1.7, "Si14–H15": 1.48, "C5–O16": 1.37, "Si14–O16": 1.71}, "bader_charge_e": 0.06, "bader_charges_e": {"F1": -0.61, "C2": 1.75, "F3": -0.63, "F4": -0.64, "C5": 0.52, "C6": -0.11, "C8": 0.49, "C9": 1.74, "F10": -0.64, "F11": -0.61, "F12": -0.64, "O13": -1.27, "Si14": 2.54, "O16": -1.28}, "work_function_eV": {"clean": 5.42, "with_it": 5.57}, "d_band_centre_of_the_bonded_atoms_when_clean_eV": -1.77, "largest_move_of_a_slab_atom_Å": 0.25, "wavenumbers_cm-1": "33 50 50 67 73 81 95 129 182 200 201 268 272 285 296 345 372 383 399 408 480 512 536 542 601 615 648 703 713 726 742 757 783 812 896 977 1003 1060 1076 1081 1089 1155 1173 1218 1230 1357 2194 2987", "poses_and_their_eV_above_it_on_the_structures_mesh": [["C to 1 Rh (×3); Si to 1 Rh", 0.0], ["C to 1 Rh (×3); Si to 3 Rh; O to 1 Rh", 0.17], ["C to 1 Rh (×3); Si to 3 Rh; O to 1 Rh", 0.24], ["C to 1 Rh; Si to 3 Rh; H to 1 Rh; O to 1 Rh", 0.37]], "structure_Å": "F1 0.00 0.00 4.46; C2 -0.23 -0.08 3.13; F3 -1.45 0.46 2.90; F4 -0.28 -1.40 2.81; C5 0.88 0.66 2.37; C6 2.11 -0.07 2.12; H7 2.07 -1.15 2.31; C8 3.45 0.55 2.25; C9 4.44 -0.28 3.08; F10 4.48 -1.59 2.70; F11 4.09 -0.27 4.38; F12 5.70 0.21 2.99; O13 3.51 1.84 2.76; Si14 2.25 2.87 2.28; H15 2.30 4.03 3.20; O16 0.89 1.96 2.79; Rh(s) 0.95 0.46 0.24; Rh(s) 3.70 0.49 0.15; Rh(s) 2.32 2.87 0.00"}, "run_times": ["a search for a fragment's poses with the learned potential PET-MAD (116 atoms): 1,329 s on 16 vCPUs (Intel Xeon).", "relaxations with a learned potential, and not DFT (116 atoms): 33 s on one shared H100.", "rev-vdW-DF2 relaxation of a slab, 5 runs (100 to 116 atoms): 59 to 1,172 s each on 16 vCPUs (AMD EPYC, Intel Xeon).", "rev-vdW-DF2 single point on a slab, with a search for lower electronic states, 3 runs (100 to 116 atoms): 37 to 2,026 s each on 16 vCPUs (AMD EPYC, Intel Xeon).", "r²SCAN+rVV10 single point on a slab, with a search for lower electronic states, 2 runs (100 to 116 atoms): 352 to 490 s each on 16 vCPUs (AMD EPYC).", "optB88-vdW single point on a slab, with a search for lower electronic states, 2 runs (100 to 116 atoms): 75 to 108 s each on 16 vCPUs (AMD EPYC).", "RPBE single point on a slab, with a search for lower electronic states, 2 runs (100 to 116 atoms): 57 to 251 s each on 16 vCPUs (AMD EPYC, Intel Xeon).", "rev-vdW-DF2 force constants of an adsorbate by finite differences in the DFT code, 3 runs (116 atoms): 1,062 to 1,810 s each on 16 vCPUs (AMD EPYC, Intel Xeon)."]}